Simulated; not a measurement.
{"formula": "CuZn2AsO6", "space_group": "C2/c", "property": "band gap under pressure", "method": {"name": "r²SCAN, from cells of slightly less and more volume with the shape and atoms relaxed, at 0 K", "program": "dft", "known_error": "In our tests of r²SCAN on nine mostly stiff crystals without moments, the gap's dE/d ln V was on average 1.0 eV from the measured one and its dE/dP 7 meV per GPa, though a soft crystal's error per GPa can be many times that."}, "notes": ["The remaining notes are on the crystal's structure and ground state.", "The gap of an oxide of Zn, Cd, In or tetravalent Sn in r²SCAN is often half the real one."], "caution": "Some of these results are doubtful; see the notes after them.", "values": {"gap_slope_with_pressure_meV_per_GPa": 1.1, "gap_slope_with_log_volume_eV": -0.18, "least_direct_gap_slope_with_log_volume_eV": 0.19, "hydrostatic_bulk_modulus_GPa": 164}, "structure": {"cell": {"a": 9.384, "b": 8.365, "c": 5.327, "beta": 92.25}, "sites": [["Cu", "4e", 0, 0.0856, 0.25], ["Zn", "8f", 0.1814, 0.4002, 0.2879], ["As", "4e", 0, 0.7456, 0.25], ["O", "8f", 0.0942, 0.2402, 0.0693], ["O", "8f", 0.1113, 0.0844, 0.6441], ["O", "8f", 0.1281, 0.3919, 0.6427]], "relaxed_in": "r²SCAN", "starting_structure": "a calculated one from the Alexandria database"}, "ground_state": {"method": "r²SCAN", "program": "dft", "energy_above_hull_meV_per_atom": 49, "band_gap_eV": 0.78, "magnetic_order": "none"}, "notes_on_the_results": {"notes": ["With 2% less and more volume (steps of 0.02 in ln V), and the shape and atoms relaxed, the pressure changes by +3.43 and −3.14 GPa, which is a bulk modulus of 164 GPa. Each 1% of volume changes a by 0.43%, b by 0.24% and c by 0.33%, and the angles too.", "The r²SCAN gap changes by +3 meV when squeezed and by −4 meV when stretched, so dE/d ln V is −0.18 eV and dE/dP is 1.1 meV per GPa.", "The least direct gap changes by −5 meV when squeezed and by +3 meV when stretched, so its dE/d ln V is 0.19 eV and its dE/dP is −1.2 meV per GPa.", "A slope of under 1 eV in the volume is within the method's error, so even its sign is unsure."]}, "run_times": {"this_property": ["r²SCAN relaxation in a fixed cell, 7 runs (20 atoms, 180 k-points): from 12 s (1 step) to 26 s (2 steps) on 16 vCPUs (AMD EPYC), summing to 2.4 min.", "r²SCAN single point with band energies, 3 runs (20 atoms, 120 k-points): from 10 s (bands at 61 k-points) to 13 s (bands at 62 k-points) on 16 vCPUs (AMD EPYC), summing to 35 s.", "Together these used 47 vCPU-minutes."]}}